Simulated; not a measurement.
{"formula": "CsCaPS4", "space_group": "P2_1/m", "property": "lattice thermal conductivity", "of": {"temperature_K": 300}, "method": {"name": "harmonic phonons by finite displacements in r²SCAN+rVV10", "program": "Our DFT code for the forces and phonopy 4.13 for the interpolation, with our own scripts for the force constants and sums", "known_error": "In our tests of r²SCAN, 11 of 136 crystals with a measured structure had an imaginary mode, and in 7 crystals whose lowest mode was at 20i to 73i cm⁻¹, VASP's lay within 9 cm⁻¹ of it."}, "notes": ["Wavevectors q are in the reciprocal axes of the conventional cell.", "The remaining notes are on the crystal's structure and ground state.", "The gap in r²SCAN+rVV10 is typically 20 to 30% too narrow, by our tests."], "caution": "Some of these results are doubtful; see the notes after them.", "values": {"conductivity_W_per_m_K": null}, "structure": {"cell": {"a": 6.349, "b": 6.716, "c": 9.302, "beta": 109.45}, "sites": [["Cs", "2e", 0.216, 0.25, 0.4295], ["Ca", "2e", 0.2693, 0.25, 0.9574], ["P", "2e", 0.6962, 0.25, 0.8273], ["S", "2e", 0.8898, 0.25, 0.0515], ["S", "2e", 0.8859, 0.25, 0.6887], ["S", "4f", 0.5097, 0.506, 0.2117]], "relaxed_in": "r²SCAN+rVV10", "starting_structure": "a calculated one from the Alexandria database"}, "ground_state": {"method": "r²SCAN+rVV10", "program": "our DFT code", "energy_above_hull_meV_per_atom": 0, "magnetic_order": "none"}, "notes_on_the_results": {"notes": ["No conductivity was calculated, since the Boltzmann equation needs every phonon to be real.", "There are imaginary modes at 4 of the 8 wavevectors that were calculated. The lowest calculated mode is 59i cm⁻¹ at q = (0, 0, 1/2). It has 68% of its kinetic energy on S and 30% on Ca, and moves the atoms mostly along b. S moves furthest. So the crystal would distort at 0 K, unless zero-point motion prevents it. Heat can make such a structure stable, which harmonic phonons can't show."]}, "run_times": {"this_property": ["Our DFT code, r²SCAN+rVV10 single point (14 atoms, 48 k-points): 14 s on 4 vCPUs (AMD EPYC).", "Our DFT code, r²SCAN+rVV10 single point, 109 runs: from 5 s (14 atoms, 48 k-points) to 30 s (28 atoms, 24 k-points) on 16 vCPUs, summing to 23 min.", "Our DFT code, r²SCAN DFPT permittivity and Born charges with their ground state (14 atoms, 24 k-points, further k-points of its own for the field's response): 29 s on 16 vCPUs (AMD EPYC).", "phonopy, phonon spectrum and thermal properties from given force constants (14 atoms): 7 s on 4 vCPUs (Intel Xeon).", "phonopy, phonon density of states from given force constants (14 atoms): 2 s on 4 vCPUs (Intel Xeon).", "Together these used 6.4 vCPU-hours."]}}